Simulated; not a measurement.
{"material": "Hf0.5Zr0.5O2 with Ti on 6.25% of the cation sites, as a (111) film at +3% biaxial strain", "series": ["Hf0.5Zr0.5O2 with 2 X on cation sites, in a cell of 32 formula units, as a (111) film at +3% strain: the element X changes", "Hf0.5Zr0.5O2 with 2 Ti on cation sites, in a cell of 32 formula units, as a (111) film: the strain changes", "Fluorite oxides with 2 Ti on cation sites, in a cell of 32 formula units, as a (111) film at +3% strain: the host changes"], "method": "Plane-wave PAW DFT in our DFT code, with static nuclei, in a neutral periodic cell of 32 formula units, Hf15Zr15Ti2O64. Structures were searched with the learned potential PET-MAD, which also proposed the steps, and relaxed on r²SCAN+rVV10's forces at the k-point (¼, ¼, ¼). Values in r²SCAN, PBEsol and LDA are each relaxed again in that functional, on its own lattice, and HSE06's are single points on the r²SCAN+rVV10 structures. Energies, gaps and charges are taken on four k-points that include Γ, after a search for lower electronic states, which also tries spin in the main method, and in the others if the gap is narrow. A gap is between the last filled and the first empty level there, a defect's included. The smooth cutoff is centred at 570 eV, or 510 eV in HSE06. The film is a bulk cell with no surfaces, whose plane is held at this strain from the same composition's stress-free polar phase (positive is tensile). It can stretch and shear out of that plane. The polar phase's long axis is a, its polar and spacer layers alternate along b, and its polar axis is c. Space groups are those of the pure oxides. The starting state was tested for a plateau by relaxing its atoms further, towards 0.001 eV/Å, and then its cell if they moved, and any fall of over 0.5 meV per formula unit was kept. The reversed states and any minimum on a route weren't tested so. The cations are in one fixed quasi-random arrangement. Coordinations are Hoppe's effective ones, with their weighted bond lengths. The dopants' and vacancies' sites aren't searched again in the reversed state, so it can differ in energy. Uniform reversal is a climbing elastic band on which the rows of anions along c are held in step, as is the ions' net shift along a and b. The atoms are otherwise free. A barrier is its top over the starting state. That top wasn't tested for a second unstable direction, so a lower way may lie beside it. The polarisation is half the charge that a reversal moves along c, by Berry phases. Those phases, and the images' and the reversed state's energies, are at (¼, ¼, ¼). The steepest slope is the field along c at which the band's own path would run downhill throughout. Nothing is relaxed in a field, so it only estimates the intrinsic coercive field. Real films switch by nuclei and moving walls, at lower fields. The free path holds no atoms, and its barrier depends on the cell's size. It was searched with PET-MAD, on which its way between the saddles rests. The other methods have only the saddle that is highest in the main one.", "known_errors": ["The checks against measurements give mean differences, for r²SCAN+rVV10 unless another method is named. Our marks were set beforehand. A value's is in brackets, and changes between compositions or stresses have to be within 50% of their size, with 80% going the right way.", "The polarisation by the tetragonal route, against spontaneous ones inferred from Y-doped HfO2 films: 12% off on 3 values (mark 20%). This met our marks.", "That polarisation, against √3 times the remanent one of (111) HfO2 films with Ce, Y or Zr: 2.1 times as large on 5 values (mark 20%); the changes are 46% off; 2 of 2 go the right way. This missed our marks. A remanent value counts only the part of a film that is polar and switches.", "The steepest slope of a uniform reversal's energy against its polarisation, on the route where it's least, against the coercive fields along c of (111) HfO2 films with Ce, Y or Zr: 7.7 times as large on 5 values (mark 50%). This missed our marks. Films switch by nuclei and moving walls.", "Barriers have no measured values. Other dopants weren't checked, nor the effects of vacancies or strain.", "VASP's r²SCAN+rVV10 differs by 4% on 22 barriers (of 74 meV per formula unit on average).", "In undoped crystals, on 24 barriers (of 106 meV per formula unit on average), the differences from the RPA are 5% for r²SCAN+rVV10, 7% for r²SCAN, 5% for PBEsol, 9% for LDA and 12% for HSE06.", "The free path is searched twice, the second time harder, and the lower sound one is kept. ", "Our DFT code warns that the Berry phases' mesh is coarse, but 2×2×4 k-points changed 15 polarisations by 0.3% at most.", "Another quasi-random arrangement of the dopants changed 48 uniform barriers by 11% on average, and 37 meV per formula unit at most."], "doubts": ["Some of these results are doubtful; see the notes after them."], "starting_state": {"r²SCAN+rVV10": {"a_b_c_A": [5.331, 5.084, 5.09], "angles_deg": [92.2, 92.0, 91.7], "volume_per_cation_site_A3": 34.42, "by_element": {"Ti": {"coordination": 5.5, "bond_A": 1.975, "bader_charge_e": 2.36}, "Hf": {"coordination": 6.3, "bond_A": 2.125, "bader_charge_e": 2.73}, "Zr": {"coordination": 6.4, "bond_A": 2.145, "bader_charge_e": 2.69}, "O": {"coordination": 3.2, "bond_A": 2.124, "bader_charge_e": -1.34}}, "mean_anion_shifts_from_fluorite_A": {"tetragonal_along_a": 0.393, "polar_along_c": 0.21, "antipolar_along_c": 0.252}, "mean_stress_in_the_plane_GPa": 6.6}, "gap_eV": {"r²SCAN+rVV10": 3.43, "HSE06": 4.72}}, "uniform_reversal": {"by the tetragonal structure": {"motion": "The threefold oxygens go back through their fluorite sites, and the same layers end polar.", "polarisation_uC_per_cm2": {"r²SCAN+rVV10": 39.7, "LDA": 45.9}, "steepest_slope_as_a_field_there_and_back_MV_per_cm": {"r²SCAN+rVV10": [8.2, 5.9], "LDA": [7.0, 6.7]}, "r²SCAN+rVV10": {"band": "It began as a straight one by the undistorted tetragonal structure, since a band by way of the relaxed tetragonal minimum was higher.", "polarisation_normal_to_the_film_uC_per_cm2": 22.5, "anions'_mean_travel_against_the_cations_A": 0.441, "effective_charge_of_an_anion_over_that_travel_e": -1.93, "images": {"charge_switched_uC_per_cm2": [0.0, 6.1, 12.7, 21.0, 31.6, 38.0, 39.4, 45.3, 51.6, 59.2, 66.3, 73.1, 79.5], "largest_force_left_eV_per_A": 0.04}}, "top": {"r²SCAN+rVV10": {"a_b_c_A": [5.278, 5.112, 5.077], "angles_deg": [92.1, 92.8, 92.0], "volume_per_cation_site_A3": 34.15, "by_element": {"Ti": {"coordination": 4.6, "bond_A": 1.933, "bader_charge_e": 2.34}, "Hf": {"coordination": 6.0, "bond_A": 2.109, "bader_charge_e": 2.73}, "Zr": {"coordination": 6.2, "bond_A": 2.135, "bader_charge_e": 2.69}, "O": {"coordination": 3.0, "bond_A": 2.108, "bader_charge_e": -1.34}}, "mean_anion_shifts_from_fluorite_A": {"tetragonal_along_a": 0.348, "polar_along_c": -0.072, "antipolar_along_c": -0.096}, "mean_stress_in_the_plane_GPa": 3.6}, "gap_eV": {"r²SCAN+rVV10": 3.51, "HSE06": 4.79}}}, "with the layers changing roles": {"motion": "The spacer layers turn polar as the polar ones turn into spacers. Halfway is the Pbcn structure, or the tetragonal one where the antipolar shift vanishes.", "HSE06_along_the_band": {"about": "The r²SCAN+rVV10 top is image 8, where the start is 0. HSE06 was run on each inner image whose r²SCAN+rVV10 energy over the start is positive and exceeds 80% of HSE06's at that top, and its highest counts as its top. Its own path wasn't relaxed."}, "another_way": "In r²SCAN+rVV10 this band keeps an antipolar shift halfway, as the Pbcn structure does. A second band to the same state, begun by the tetragonal structure, has a barrier of 16.7 meV per formula unit. So this route's other values aren't for the lowest way to that state. It's also under the other routes' barriers to reversal.", "polarisation_uC_per_cm2": {"r²SCAN+rVV10": 37.6, "LDA": 44.4}, "steepest_slope_as_a_field_there_and_back_MV_per_cm": {"r²SCAN+rVV10": [9.5, 8.7], "LDA": [14.3, 14.3]}, "antipolar_shift_near_halfway_A": {"r²SCAN+rVV10": 0.35, "LDA": 0.33}, "r²SCAN+rVV10": {"polarisation_normal_to_the_film_uC_per_cm2": 21.3, "anions'_mean_travel_against_the_cations_A": 0.421, "effective_charge_of_an_anion_over_that_travel_e": -1.92, "images": {"charge_switched_uC_per_cm2": [0.0, 6.7, 13.1, 19.5, 26.1, 31.7, 37.2, 42.4, 47.9, 54.8, 61.4, 68.3, 75.3], "largest_force_left_eV_per_A": 0.03}}, "top": {"r²SCAN+rVV10": {"a_b_c_A": [5.497, 5.036, 5.15], "angles_deg": [92.1, 89.5, 90.3], "volume_per_cation_site_A3": 35.61, "by_element": {"Ti": {"coordination": 5.6, "bond_A": 1.966, "bader_charge_e": 2.37}, "Hf": {"coordination": 5.8, "bond_A": 2.089, "bader_charge_e": 2.74}, "Zr": {"coordination": 5.8, "bond_A": 2.106, "bader_charge_e": 2.7}, "O": {"coordination": 2.9, "bond_A": 2.086, "bader_charge_e": -1.35}}, "mean_anion_shifts_from_fluorite_A": {"tetragonal_along_a": 0.49, "polar_along_c": -0.062, "antipolar_along_c": 0.309}, "mean_stress_in_the_plane_GPa": 3.4}, "gap_eV": {"r²SCAN+rVV10": 3.79, "HSE06": 5.08}}}, "across the cation planes": {"motion": "The threefold oxygens go on through a plane of cations, by the Pbcm structure. That moves charge the opposite way to the other two routes.", "polarisation_uC_per_cm2": {"r²SCAN+rVV10": 79.3, "LDA": 75.4}, "steepest_slope_as_a_field_there_and_back_MV_per_cm": {"r²SCAN+rVV10": [14.9, 16.0], "LDA": [16.1, 17.4]}, "r²SCAN+rVV10": {"polarisation_normal_to_the_film_uC_per_cm2": 44.8, "anions'_mean_travel_against_the_cations_A": 0.836, "effective_charge_of_an_anion_over_that_travel_e": -2.04, "images": {"charge_switched_uC_per_cm2": [0.0, 8.4, 22.1, 38.8, 59.1, 81.4, 101.5, 119.6, 135.3, 148.3, 158.5], "largest_force_left_eV_per_A": 0.04}}, "top": {"r²SCAN+rVV10": {"a_b_c_A": [5.338, 5.022, 5.062], "angles_deg": [93.3, 92.2, 92.3], "volume_per_cation_site_A3": 33.82, "by_element": {"Ti": {"coordination": 5.0, "bond_A": 1.975, "bader_charge_e": 2.33}, "Hf": {"coordination": 6.1, "bond_A": 2.13, "bader_charge_e": 2.72}, "Zr": {"coordination": 6.0, "bond_A": 2.142, "bader_charge_e": 2.67}, "O": {"coordination": 3.0, "bond_A": 2.112, "bader_charge_e": -1.34}}, "mean_anion_shifts_from_fluorite_A": {"tetragonal_along_a": 0.347, "polar_along_c": 0.636, "antipolar_along_c": 0.638}, "mean_stress_in_the_plane_GPa": 10.8}, "gap_eV": {"r²SCAN+rVV10": 3.37, "HSE06": 4.56}}}}, "easiest_uniform_route": {"r²SCAN+rVV10": "with the layers changing roles", "note": "r²SCAN+rVV10 counts the second band with the layers changing roles. The other methods have only the first bands."}, "r²SCAN+rVV10_structure_at_the_top_by_the_tetragonal_structure": {"cell_A": [[10.552, -0.121, -0.252], [-0.248, 10.217, -0.252], [-0.248, -0.121, 10.15]], "fractional_positions": {"Ti": "0.0111 0.0007 0.0308; 0.2572 0.4793 0.2650", "Hf": "0.9913 0.0085 0.5295; 0.0051 0.2498 0.7789; 0.9877 0.5098 0.5306; 0.0026 0.7544 0.2699; 0.2391 0.2362 0.5183; 0.2369 0.7318 0.5136; 0.5186 0.2565 0.2689; 0.5055 0.2577 0.7638; 0.4935 0.5100 0.0211; 0.4882 0.5059 0.5182; 0.5175 0.7598 0.2639; 0.7559 0.0040 0.7643; 0.7351 0.2462 0.0097; 0.7403 0.2410 0.5187; 0.7387 0.7447 0.0142", "Zr": "0.0047 0.2493 0.2682; 0.0052 0.4972 0.0276; 0.0077 0.7566 0.7819; 0.2554 0.9884 0.2645; 0.2530 0.9874 0.7607; 0.2458 0.2390 0.0210; 0.2505 0.4910 0.7613; 0.2490 0.7325 0.0244; 0.4923 0.0114 0.0207; 0.4895 0.0059 0.5212; 0.5066 0.7538 0.7636; 0.7641 0.9907 0.2563; 0.7628 0.4907 0.2577; 0.7554 0.5037 0.7636; 0.7392 0.7441 0.5194", "O": "0.1536 0.1123 0.1450; 0.0906 0.1238 0.4003; 0.1434 0.1233 0.6511; 0.0868 0.1192 0.9070; 0.0969 0.3548 0.1248; 0.1719 0.3607 0.3674; 0.0888 0.3681 0.6282; 0.1615 0.3603 0.8779; 0.1603 0.6074 0.1556; 0.0782 0.6321 0.4068; 0.1435 0.6214 0.6496; 0.0966 0.6213 0.9024; 0.0955 0.8643 0.1260; 0.1637 0.8589 0.3755; 0.0906 0.8720 0.6341; 0.1709 0.8576 0.8802; 0.4009 0.1416 0.1429; 0.3406 0.1180 0.3996; 0.3920 0.1306 0.6443; 0.3401 0.1209 0.8961; 0.3424 0.3971 0.1282; 0.4149 0.3776 0.3735; 0.3421 0.3814 0.6259; 0.4099 0.3798 0.8804; 0.4060 0.6429 0.1375; 0.3260 0.6031 0.3925; 0.3913 0.6304 0.6381; 0.3465 0.6222 0.8931; 0.3495 0.8892 0.1244; 0.4120 0.8746 0.3767; 0.3412 0.8795 0.6232; 0.4172 0.8854 0.8739; 0.6543 0.1258 0.1442; 0.5901 0.1272 0.3985; 0.6448 0.1238 0.6468; 0.5896 0.1280 0.8925; 0.5975 0.3747 0.1287; 0.6697 0.3669 0.3783; 0.5888 0.3697 0.6262; 0.6608 0.3725 0.8777; 0.6526 0.6238 0.1447; 0.5807 0.6303 0.3976; 0.6426 0.6223 0.6436; 0.5938 0.6249 0.8934; 0.6024 0.8758 0.1264; 0.6672 0.8694 0.3768; 0.5922 0.8710 0.6284; 0.6701 0.8692 0.8760; 0.9110 0.1019 0.1407; 0.8432 0.1344 0.3900; 0.8928 0.1379 0.6423; 0.8412 0.1501 0.8841; 0.8521 0.3614 0.1317; 0.9214 0.3915 0.3744; 0.8364 0.3933 0.6208; 0.9132 0.3979 0.8708; 0.9056 0.6101 0.1509; 0.8350 0.6299 0.3945; 0.8926 0.6389 0.6472; 0.8489 0.6449 0.8927; 0.8530 0.8591 0.1363; 0.9156 0.8907 0.3776; 0.8415 0.8929 0.6269; 0.9241 0.9081 0.8843"}}, "notes_on_the_results": {"doubts": ["In r²SCAN, the polar phase distorted past our own limits for counting it as that phase, or changed its variant. It ended 0.34 Å rms from the pure polar phase, with 8 atoms over 0.7 Å from its sites, and 42% of the way to the monoclinic phase.", "In PBEsol, the polar phase distorted past our own limits for counting it as that phase, or changed its variant. It ended 0.36 Å rms from the pure polar phase, with 8 atoms over 0.7 Å from its sites, and 43% of the way to the monoclinic phase."]}, "run_times": ["tighter r²SCAN+rVV10 relaxations of the phases in our DFT code, 7 runs (96 atoms): 78 to 261 s each on 8 vCPUs (AMD EPYC, Intel Xeon).", "one route's r²SCAN+rVV10 relaxations and elastic bands in our DFT code, with starts and steps from PET-MAD, 5 runs (96 atoms): 623 to 2,432 s each on 8 vCPUs (Intel Xeon).", "a search for paths with PET-MAD, and its r²SCAN+rVV10 saddles in our DFT code, 2 runs (96 atoms): 1,741 to 2,080 s each on 16 vCPUs (Intel Xeon).", "r²SCAN+rVV10 single points in our DFT code, with a search for lower electronic states and Bader charges (96 atoms): 3,278 s on 8 vCPUs (Intel Xeon).", "the phases, bands and saddle relaxed again in r²SCAN, in our DFT code, with steps from PET-MAD (96 atoms): 794 s on 8 vCPUs (Intel Xeon).", "tighter r²SCAN relaxations of the phases in our DFT code (96 atoms): 279 s on 8 vCPUs (Intel Xeon).", "r²SCAN single points in our DFT code, with a search for lower electronic states (96 atoms): 416 s on 8 vCPUs (Intel Xeon).", "the phases, bands and saddle relaxed again in PBEsol, in our DFT code, with steps from PET-MAD (96 atoms): 298 s on 8 vCPUs (AMD EPYC).", "tighter PBEsol relaxations of the phases in our DFT code (96 atoms): 238 s on 8 vCPUs (Intel Xeon).", "PBEsol single points in our DFT code, with a search for lower electronic states (96 atoms): 192 s on 8 vCPUs (Intel Xeon).", "the phases, bands and saddle relaxed again in LDA, in our DFT code, with steps from PET-MAD (96 atoms): 4,066 s on 8 vCPUs (Intel Xeon).", "tighter LDA relaxations of the phases in our DFT code (96 atoms): 235 s on 8 vCPUs (AMD EPYC).", "LDA single points in our DFT code, with a search for lower electronic states (96 atoms): 380 s on 8 vCPUs (Intel Xeon).", "HSE06 single points in our DFT code, with a search for lower electronic states (96 atoms): 9,583 s on 16 vCPUs (Intel Xeon).", "r²SCAN+rVV10 single points in our DFT code, with a search for lower electronic states and Berry phases (96 atoms): 3,474 s on 8 vCPUs (Intel Xeon).", "LDA single points in our DFT code, with a search for lower electronic states and Berry phases (96 atoms): 1,028 s on 8 vCPUs (Intel Xeon).", "r²SCAN+rVV10 single points in our DFT code, with a search for lower electronic states (96 atoms): 305 s on 8 vCPUs (Intel Xeon).", "HSE06 single points in our DFT code, with a search for lower electronic states (96 atoms): 98 s on one H100."]}